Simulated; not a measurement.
{"formula": "YbIn3", "space_group": "Pm-3m", "property": "Bader charges", "method": {"name": "r²SCAN, with Bader's analysis of the density", "program": "our DFT code", "known_error": "In our tests on over 100 crystals, our DFT code's and VASP's mean charges of an element differed by 0.01 e in the median, and by about 0.3 e at most, in perchlorates, where our DFT code's match a calculation with all the electrons."}, "notes": ["A Bader charge is not an oxidation state: in a salt it's usually smaller, and in an alloy it also counts how the atoms share the space.", "Our own script averages the atoms' charges, and gives any maximum of the density on a bond between two like atoms of a non-metal or metalloid to those atoms.", "Electrons between the atoms, as in an electride, count as an atom's unless the density has a maximum there.", "The values leave out spin–orbit coupling.", "The remaining notes are on the crystal's structure and ground state.", "r²SCAN binds trivalent Yb too weakly, by about 0.6 eV for each Yb atom beyond its usual error, and divalent YbCl₂ by 0.4, in our tests against measurement. It also puts Yb's filled 4f levels too high, which narrows the gap of a compound of divalent Yb or closes it."], "caution": "The crystal's structure or ground state is in some doubt; see the notes after the results.", "structure": {"cell": {"a": 4.605}, "sites": [["Yb", "1a", 0, 0, 0], ["In", "3c", 0, 0.5, 0.5]], "relaxed_in": "r²SCAN", "starting_structure": "a measured one from the Crystallography Open Database"}, "values": {"mean_charges_e": {"Yb": 1.26, "In": -0.42}, "mean_basin_volumes_Å3": {"Yb": 17.3, "In": 26.8}}, "ground_state": {"method": "r²SCAN", "program": "our DFT code", "energy_above_hull_meV_per_atom": 0, "magnetic_order": "none"}, "notes_on_the_results": {"notes": ["The remaining notes are on the crystal's structure and ground state.", "Learned potentials relaxed some other structures of this formula and put them higher, and DFT didn't calculate them, so one may still be lower.", "Spin–orbit coupling takes the ground state's density of states at the Fermi level from 0.40 to 0.54 per eV per atom."]}, "run_times": {"this_property": ["Our DFT code, r²SCAN single point with Bader charges (4 atoms, 2,000 k-points): 10 s on 4 vCPUs (AMD EPYC)."]}}